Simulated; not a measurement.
{"formula": "TaNb3(PO4)6", "space_group": "R3", "property": "band gap and magnetic moments under pressure", "method": {"name": "r²SCAN, from cells of slightly less and more volume with the shape and atoms relaxed, at 0 K", "program": "dft", "known_error": "In our tests of r²SCAN on nine mostly stiff crystals without moments, the gap's dE/d ln V was on average 1.0 eV from the measured one and its dE/dP 7 meV per GPa, though a soft crystal's error per GPa can be many times that, and those tests say nothing of a magnet's slopes."}, "notes": ["The slopes leave out spin–orbit coupling, which can change them.", "The remaining notes are on the crystal's structure and ground state.", "r²SCAN can choose the wrong magnetic order, or give one to a crystal that really has none."], "caution": "Some of these results are doubtful; see the notes after them.", "values": {"gap_slope_with_pressure_meV_per_GPa": 15.7, "gap_slope_with_log_volume_eV": -1.03, "least_direct_gap_slope_with_log_volume_eV": -0.91, "log_moment_slope_with_log_volume": 0.06, "hydrostatic_bulk_modulus_GPa": 65.9}, "structure": {"cell": {"a": 8.785, "c": 21.978}, "sites": [["Ta", "3a", 0, 0, -0.0007], ["Nb", "3a", 0, 0, 0.2169], ["Nb", "3a", 0, 0, 0.4982], ["Nb", "3a", 0, 0, 0.7158], ["P", "9b", -0.0011, 0.2838, 0.1084], ["P", "9b", 0.0038, 0.7177, 0.6067], ["O", "9b", 0.0235, 0.1972, 0.7659], ["O", "9b", 0.0184, 0.19, 0.0522], ["O", "9b", 0.0311, 0.8264, 0.2675], ["O", "9b", 0.0364, 0.8306, 0.5503], ["O", "9b", 0.1573, 0.6821, 0.3299], ["O", "9b", 0.1645, 0.6931, 0.6159], ["O", "9b", 0.1651, 0.4626, 0.1135], ["O", "9b", 0.16, 0.4612, 0.8318]], "relaxed_in": "r²SCAN", "starting_structure": "a guess, made by putting other elements into another crystal's structure, and relaxing or resizing it with learned potentials"}, "ground_state": {"method": "r²SCAN", "program": "dft", "energy_above_hull_meV_per_atom": 0, "band_gap_eV": 0.2, "band_gap_with_spin_orbit_eV": 0.19, "magnetic_order": "ferromagnetic"}, "notes_on_the_results": {"notes": ["With 1% less and more volume (steps of 0.01 in ln V), and the shape and atoms relaxed, in the same magnetic order, the pressure changes by +0.61 and −0.71 GPa, which is a bulk modulus of 65.9 GPa. Each 1% of volume changes a by −0.02% and c by 1.05%.", "The r²SCAN gap changes by +11 meV when squeezed and by −10 meV when stretched, so dE/d ln V is −1.03 eV and dE/dP is 15.7 meV per GPa.", "The least direct gap changes by +10 meV when squeezed and by −8 meV when stretched, so its dE/d ln V is −0.91 eV and its dE/dP is 13.8 meV per GPa.", "The integral of the spin density's size, which is 0.06 μB per atom, changes by −0.06% when squeezed and by +0.06% when stretched, so d ln m/d ln V is 0.06. The net moment doesn't change.", "Its elastic constants didn't settle whether the structure is mechanically stable, and these results are for it with its symmetry kept.", "A slope of under 1 eV in the volume is within the method's error, so even its sign is unsure.", "The remaining notes are on the crystal's structure and ground state.", "Without a U, the gap in r²SCAN of a compound with moments on an open d shell can be several times too narrow."]}, "run_times": {"this_property": ["r²SCAN relaxation in a fixed cell, 5 runs (34 atoms, 98 k-points, spin-polarised): from 47 s (1 step) to 2.5 min (9 steps) on 16 vCPUs (AMD EPYC), summing to 7.8 min.", "r²SCAN single point with band energies, 3 runs (34 atoms, 98 k-points, bands at 45 k-points, spin-polarised): 63 to 78 s each on 16 vCPUs (AMD EPYC), summing to 3.5 min.", "Together these used 3.0 vCPU-hours."]}}